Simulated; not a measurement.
{"formula": "LaAu5Ga2", "space_group": "Immm", "property": "plasma frequency and Fermi velocity", "method": {"name": "r²SCAN", "program": "The DFT code and BoltzTraP2 26.3.1", "known_error": "In our tests on 28 metals, its plasma frequencies missed the measured ones by 13% in the median and were mostly too high, most of all in the magnets Fe and FeSn, at 1.7 and 2.6 times the measured."}, "notes": ["BoltzTraP2 interpolated the bands from 560 irreducible k-points. The sums over the Fermi surface are at 300 K, without spin–orbit coupling. The plasma frequency is Drude's, unscreened. All electrons are taken to have one mean free path λ, which isn't calculated. Correlations that make electrons heavier are left out."], "values": {"plasma_frequency_eV": 4.53, "rms_fermi_velocity_1e5_m_per_s": 6.69, "resistivity_times_mean_free_path_1e-16_ohm_m2": 16.8, "lowest_plasma_frequency_eV": 4.07, "highest_plasma_frequency_eV": 5.01, "resistivity_times_mean_free_path_along_best_axis_1e-16_ohm_m2": 13.6, "resistivity_times_mean_free_path_along_worst_axis_1e-16_ohm_m2": 20.9}, "structure": {"cell": {"a": 4.221, "b": 7.225, "c": 10.534}, "sites": [["La", "2a", 0, 0, 0], ["Au", "2d", 0.5, 0, 0.5], ["Au", "8l", 0, 0.1998, 0.3627], ["Ga", "4j", 0.5, 0, 0.2545]], "relaxed_in": "r²SCAN", "starting_structure": "a calculated one from the Alexandria database"}, "ground_state": {"method": "r²SCAN", "program": "dft", "energy_above_hull_meV_per_atom": 28, "magnetic_order": "none"}, "notes_on_the_results": {"notes": ["The plasma frequency is 5.01 eV along a, 4.46 along c and 4.07 along b, with a root mean square of 4.53. On their own k-mesh, these sums have 0.35 states per eV and atom at the Fermi level.", "The resistivity times λ is 13.6 × 10⁻¹⁶ Ω m² along a, 17.5 along c and 20.9 along b, with a harmonic mean of 16.8."]}, "run_times": {"this_property": ["r²SCAN single point with band energies (8 atoms, 288 k-points, bands at 98 k-points): 22 s on 4 vCPUs (AMD EPYC).", "r²SCAN single point with band energies, 4 runs (8 atoms, 288 k-points): from 10 s (bands at 244 k-points) to 21 s (bands at 560 k-points) on 16 vCPUs (AMD EPYC), summing to 59 s.", "BoltzTraP2, band interpolation and Boltzmann transport, 3 runs (8 atoms, 6 bands): from 5 s (98 irreducible k-points) to 8 s (560 irreducible k-points) on 4 vCPUs (AMD EPYC), summing to 21 s.", "Together these used 19 vCPU-minutes."]}}